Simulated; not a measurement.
{"fragment": "SiHF", "formula": "SiHF", "face": "Pt(111)", "about": "Part of a network of reactions for the thermal atomic layer deposition of Pt on itself. The slab was cut from the crystal at rev-vdW-DF2's lattice (a = 3.954 Å), and is 6.8 Å thick, with its lowest 50% of atoms held. In rev-vdW-DF2's tests of this slab with Cl, CO and an adatom, a finer k-mesh than the energies' moved an energy of adsorption by up to 0.02 eV (1.5%), a wider cell (where the site was the same) by 0.03 eV (1.7%), and more held layers by 0.04 eV (2.7%), where the percentages are of those energies' mean size.", "method": "Plane-wave PAW DFT. rev-vdW-DF2 made the structures and vibrations, from starts that learned potentials proposed, and r²SCAN+rVV10, optB88-vdW and RPBE are single points on those structures. optB88-vdW is close kin to rev-vdW-DF2, so their agreement shows little, and RPBE has no dispersion, so it binds large fragments too weakly. A star marks what is adsorbed. Each fragment is alone in its cell on a clean face, where a film that grows is crowded and rough. Energies are electronic, with no zero-point energy unless they say so. The slab is Pt76, with its lowest 38 atoms held, in a cell of 1.29 nm² by 22.5 Å, with a dipole correction. Its k-mesh is 2×2 shifted for structures and 3×3 shifted for energies, which are extrapolated from a Gaussian smearing of 0.2 eV. Each energy had a search for lower electronic states. rev-vdW-DF2's also tested for a magnet, and the other methods have spin only where it found one. Free molecules and solids were relaxed in rev-vdW-DF2 too, in cells and meshes of their own, and each method has one cutoff for them and the slab. Atoms count as bonded within 1.22 times the sum of their covalent radii plus 0.1 Å, and hollows of different stacking aren't told apart. Wavenumbers are with the slab held still, so by the reduced mass the stretch of a bond to one of its atoms is too low, by up to about half where that atom is much the lighter.", "search": "The learned potential PET-MAD relaxed 40 starts, which were made by docking it at random sites. It then tried 16 changes to the lowest. Another learned potential relaxed 96 more starts. DFT relaxed 2 of the proposed structures.", "known_errors": ["Against 9 binding energies of H, O and small molecules on Ru, Rh and Ir, derived from measurements, the mean absolute error was 0.33 eV (29% of the mean size) in rev-vdW-DF2, 0.49 (43%) in r²SCAN+rVV10, 0.33 (29%) in optB88-vdW and 0.29 (25%) in RPBE. In rev-vdW-DF2, all of them were too strong. RPBE's error is mostly that of NH₃ and two alkanes, which it binds too weakly or not at all. In rev-vdW-DF2, 7 differences between them of over 0.2 eV (0.61 on average) were 25% off, and 100% had the right sign. So rev-vdW-DF2 missed our pass mark (0.2 eV and 25%, with differences under 50% off and 85% right in sign). Trends between faces are barely tested. No measured case had a halogen, a precursor or a large ligand, or was on Mo or a compound.", "A random 75 early fragments were searched again, about three times as hard and from another seed. In rev-vdW-DF2 that found a state over 0.1 eV lower (3% of a mean formation energy) in 6 of them, by at most 0.8 eV. The larger ones among them had had about 50 to 65 starts on PET-MAD, where later ones have 112."], "first_starts_that_became_something_else_on_PET-MAD": {"SiF* + H*": 27}, "formation_energy_eV": {"reaction": "HF(g) + SiH4(g) → SiHF* + 2 H2(g)", "rev-vdW-DF2": -3.11, "r²SCAN+rVV10": -3.41, "optB88-vdW": -3.11, "RPBE": -2.49, "range": "0.92 eV, 30% of their mean size (0.30 eV without RPBE)", "signs": "agree"}, "in_rev-vdW-DF2": {"bonded": "Si to 2 Pt", "bonds_to_the_slab_Å": {"Si2–Pt(s)": [2.31, 2.31]}, "own_bonds_Å": {"F1–Si2": 1.61, "Si2–H3": 1.49}, "bader_charge_e": 1.01, "bader_charges_e": {"F1": -0.85, "Si2": 2.46, "H3": -0.6}, "work_function_eV": {"clean": 5.95, "with_it": 5.93}, "d_band_centre_of_the_bonded_atoms_when_clean_eV": -2.18, "largest_move_of_a_slab_atom_Å": 0.15, "wavenumbers_cm-1": "50 104 171 249 347 528 796 829 2123", "structure_Å": "F1 0.00 0.00 2.95; Si2 -1.25 -0.14 1.94; H3 -2.41 -0.28 2.88; Pt(s) -1.04 -1.58 0.14; Pt(s) -1.37 1.29 0.13"}, "run_times": ["a search for a fragment's poses with the learned potential PET-MAD (79 atoms): 140 s on 16 vCPUs (AMD EPYC).", "relaxations with a learned potential, and not DFT (79 atoms): 13 s on one shared H100.", "rev-vdW-DF2 relaxation of a slab, 3 runs (76 to 79 atoms): 85 to 121 s each on 16 vCPUs (AMD EPYC, Intel Xeon).", "rev-vdW-DF2 single point on a slab, with a search for lower electronic states, 3 runs (76 to 79 atoms): 46 to 482 s each on 16 vCPUs (AMD EPYC, Intel Xeon).", "r²SCAN+rVV10 single point on a slab, with a search for lower electronic states, 2 runs (76 to 79 atoms): 206 to 208 s each on 16 vCPUs (AMD EPYC).", "optB88-vdW single point on a slab, with a search for lower electronic states, 2 runs (76 to 79 atoms): 65 to 71 s each on 16 vCPUs (AMD EPYC).", "RPBE single point on a slab, with a search for lower electronic states, 2 runs (76 to 79 atoms): 78 to 102 s each on 16 vCPUs (AMD EPYC, Intel Xeon).", "rev-vdW-DF2 force constants of an adsorbate by finite differences in the DFT code (79 atoms): 379 s on 16 vCPUs (AMD EPYC)."]}